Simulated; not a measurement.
{"formula": "Ti2NbC2", "space_group": "C2/c", "property": "surface energy and work function", "of": {"face": "(1 0 -1)", "termination": "Ti2NbC2, with Ti2NbC2 at 2.17 Å beneath it as cut"}, "method": {"name": "r²SCAN on a slab", "program": "dft", "known_error": "In our r²SCAN tests, work functions were 0.2 eV too low on average and up to 0.7 (37 faces of 16 crystals), and five elements' mean surface energies within 21% of measurement; compounds' are untested."}, "notes": ["The surface stress is rough: in our test on one face of a metal, it went from 0.8 to 1.9 N/m with the mesh and the thickness.", "The cut breaks 20.8 Ti–Nb (2.96 to 3.17 Å), 17.3 Ti–Ti (2.96 to 3.17 Å), 6.9 Nb–C (2.20 Å), 6.9 Ti–C (2.16 Å) and 3.5 Nb–Nb (2.97 Å) bonds per nm², for the two new faces together.", "The slab is bare and stoichiometric. A learned potential (PET-OMat) chose its cut and starting positions, from which r²SCAN relaxed it. A reconstruction may have been missed, and no other thickness was tried."], "values": {"surface_energy_J_per_m2": 2.02, "work_function_eV": 3.84, "tensile_surface_stress_averaged_over_directions_N_per_m": 2.8, "outer_atoms_move_out_from_slab_middle_A": {"C": 0.04, "Ti": {"least": -0.2, "greatest": -0.1}, "Nb": -0.07}}, "structure": {"cell": {"a": 5.342, "b": 9.266, "c": 5.353, "beta": 108.85}, "sites": [["Ti", "4e", 0, 0.0681, 0.25], ["Ti", "4e", 0, 0.7514, 0.25], ["Nb", "4e", 0, 0.4311, 0.25], ["C", "8f", 0.2462, 0.0863, 0.0016]], "relaxed_in": "r²SCAN", "starting_structure": "a calculated one from the Alexandria database", "slab": {"atoms": 50, "thickness_A": 10.9, "surface_cell": {"a": 6.22, "b": 9.27, "gamma": 90.0}}}, "ground_state": {"method": "r²SCAN", "program": "dft", "energy_above_hull_meV_per_atom": 62, "magnetic_order": "none"}, "run_times": {"this_property": ["The learned potential PET-OMat, first guess at the structure, which DFT may not use (10 atoms): 9 s on 4 vCPUs (Intel Xeon).", "The learned potential PET-OMat, screening and relaxations of candidate slabs, 3 runs (at most 112 atoms): from 32 s (1 face) to 3.1 min (17 faces) on 16 vCPUs, summing to 5.0 min.", "r²SCAN relaxation in a fixed cell (50 atoms, 24 k-points, cell with vacuum, 6 steps): 64 s on 16 vCPUs (Intel Xeon).", "r²SCAN single point (50 atoms, 54 k-points, cell with vacuum): 4 s on one H100 GPU.", "r²SCAN single point, 2 runs (10 atoms): 42 s (1,620 k-points) and 2.7 min (1,680 k-points) on 4 vCPUs (Intel Xeon).", "r²SCAN relaxation in a fixed cell, 2 runs (cell with vacuum, 6 steps): 64 s (50 atoms, 30 k-points) and 71 s (70 atoms, 20 k-points) on 16 vCPUs (AMD EPYC).", "r²SCAN single point, 3 runs: from 50 s (10 atoms, 1,764 k-points) to 76 s (70 atoms, 42 k-points, cell with vacuum) on 16 vCPUs (AMD EPYC), summing to 3.1 min.", "Together these used 3.3 vCPU-hours and 4 s of an H100.", "These runs were for 3 cuts of its faces together."]}}